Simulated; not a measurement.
{"formula": "Cs3AcSb2Te6", "space_group": "C2/m", "property": "relaxed structure and formation energy", "method": {"name": "r²SCAN+rVV10", "program": "dft", "known_error": "On compounds with a large volume per atom in our tests, it missed measured formation enthalpies by 0.06 eV per atom and volumes by 1.7% on average."}, "notes": ["A learned potential took the relaxation's first steps, and DFT finished it. No distortion of lower symmetry was looked for, except any that an order of spins or orbitals brings, so the crystal may be unstable against one.", "The values with spin–orbit coupling rest on a further run, with no atom moved. All the others leave it out.", "The hull is built from a list of measured and predicted phases of these elements, in the same method. Most of those were relaxed by a learned potential and then loosely by DFT, which in a few left the potential's cell as it was.", "A label such as Cs1 counts that element's sites, in the structure's order.", "The formation energy is relative to bcc Cs, fcc Ac, rhombohedral Sb and trigonal Te.", "Our list of phases has no other structure of this formula, so none was compared.", "Actinium has no stable isotope, so this crystal is radioactive.", "The gap in r²SCAN+rVV10 is typically 20 to 30% too narrow, by our tests.", "With spin–orbit coupling a gap in r²SCAN+rVV10 is usually too narrow, so it needn't be nearer the real one than the gap without."], "structure": {"cell": {"a": 8.021, "b": 13.884, "c": 9.283, "beta": 106.8}, "sites": [["Cs", "2a", 0, 0, 0], ["Cs", "4g", 0, 0.3402, 0], ["Ac", "2d", 0, 0.5, 0.5], ["Sb", "4h", 0, 0.1672, 0.5], ["Te", "4i", 0.2104, 0, 0.6923], ["Te", "8j", 0.2425, 0.3233, 0.6957]], "relaxed_in": "r²SCAN+rVV10", "before_relaxation": {"source": "a calculated one from the Alexandria database", "space_group": "C2/m", "cell": {"a": 8.142, "b": 14.101, "c": 9.346, "beta": 106.96}, "sites": [["Cs", "2a", 0, 0, 0], ["Cs", "4g", 0, 0.3375, 0], ["Ac", "2d", 0, 0.5, 0.5], ["Sb", "4h", 0, 0.1669, 0.5], ["Te", "4i", 0.2115, 0, 0.6906], ["Te", "8j", 0.2405, 0.3239, 0.6923]]}}, "values": {"formation_energy_eV_per_atom": -0.99, "energy_above_hull_meV_per_atom": 31, "cohesive_energy_eV_per_atom": 3.22, "band_gap_eV": 1.81, "gap_is_direct": false, "least_direct_gap_eV": 1.89, "density_g_per_cm3": 5.49, "volume_Å3_per_atom": 41.23, "magnetic_order": "none", "formation_energy_with_spin_orbit_eV_per_atom": -0.982, "band_gap_with_spin_orbit_eV": 1.64, "least_direct_gap_with_spin_orbit_eV": 1.75, "dimensions_of_bonding": 3, "is_polar": false, "nearest_neighbours_Å": {"Sb–Te": 3.11, "Ac–Te": 3.31, "Cs–Te": 3.71}, "neighbours": {"Cs1": "6 Te (2 at 3.71 and 4 at 3.86 Å)", "Cs2": "6 Te (2 at 3.74, 2 at 3.83 and 2 at 3.87 Å)", "Ac": "6 Te (2 at 3.31 and 4 at 3.33 Å) [AcTe₆ octahedron, angles 84 to 96°]", "Sb": "6 Te (2 at 3.11 and 4 at 3.12 Å) [SbTe₆ octahedron, angles 84 to 92°]", "Te1": "2 Sb at 3.11 Å, 1 Ac at 3.31 Å and 3 Cs (1 at 3.71 and 2 at 3.83 Å)", "Te2": "2 Sb at 3.12 Å, 1 Ac at 3.33 Å and 3 Cs (1 at 3.74, 1 at 3.86 and 1 at 3.87 Å)"}, "lowest_mixture_of_other_formulas": [{"formula": "CsSbTe2", "space_group": "P2_1/c", "share_of_atoms": 0.667, "formation_energy_eV_per_atom": -0.643, "structure_is_by_analogy": true}, {"formula": "CsAcTe2", "space_group": "R-3m", "share_of_atoms": 0.333, "formation_energy_eV_per_atom": -1.78, "structure_is_by_analogy": true}], "energy_above_that_mixture_meV_per_atom": 31}, "notes_on_the_results": {"notes": ["Through its 6 Te, Ac shares edges with 6 Sb. Through its 6 Te, Sb shares edges with 3 Ac and 3 Sb. That count leaves out Cs.", "No moments survive from a start with parallel spins.", "The band gap is indirect, from the zone-boundary point k = (0, 1, 0.5) to the zone-boundary point k = (0, 0, 0.5). The least direct gap lies at the zone-boundary point k = (0, 0, 0.5). Here k is in the reciprocal axes of the conventional cell."]}, "run_times": {"relaxation_and_ground_state": ["The learned potential PET-MAD, first guess at the structure, which DFT may not use (12 atoms): 11 s on 4 vCPUs (Intel Xeon).", "r²SCAN+rVV10 single point, 2 runs (12 atoms): 39 s (16 k-points) and 2.0 min (3×3×3 k-mesh, spin-polarised) on 4 vCPUs (Intel Xeon).", "r²SCAN+rVV10 relaxation, 2 runs (12 atoms): 84 s (100 k-points, 2 steps) and 1.8 min (3×3×3 k-mesh, 8 steps) on 16 vCPUs (Intel Xeon).", "r²SCAN+rVV10 single point with band energies, 2 runs (12 atoms, 3×3×3 k-mesh): 28 s (bands at 48 k-points) and 40 s (bands at 58 k-points) on 16 vCPUs (Intel Xeon).", "r²SCAN+rVV10+SOC single point with band energies, 2 runs (12 atoms, 16 k-points): 1.8 min (bands at 10 k-points) and 26 min (with a search for the band edges over many further k-points) on 16 vCPUs (Intel Xeon).", "Together these used 8.8 vCPU-hours."]}}